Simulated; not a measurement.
{"formula": "Pd3Au2Bi", "space_group": "P-3m1", "property": "Bader charges", "method": {"name": "r²SCAN, with Bader's analysis of the density", "program": "our DFT code", "known_error": "In our tests on over 100 crystals, our DFT code's and VASP's mean charges of an element differed by 0.01 e in the median, and by about 0.3 e at most, in perchlorates, where our DFT code's match a calculation with all the electrons."}, "notes": ["Sites are numbered by element in the order of the structure's list, and are given only where an element's atoms differ by 0.05 e or more.", "A Bader charge is not an oxidation state: in a salt it's usually smaller, and in an alloy it also counts how the atoms share the space.", "Our own script averages the atoms' charges, and gives any maximum of the density on a bond between two like atoms of a non-metal or metalloid to those atoms.", "Electrons between the atoms, as in an electride, count as an atom's unless the density has a maximum there.", "The values leave out spin–orbit coupling."], "structure": {"cell": {"a": 4.638, "c": 5.636}, "sites": [["Pd", "1a", 0, 0, 0], ["Pd", "2d", "1/3", "2/3", 0.3431], ["Au", "2d", "1/3", "2/3", 0.8541], ["Bi", "1b", 0, 0, 0.5]], "relaxed_in": "r²SCAN", "starting_structure": "a calculated one from the Alexandria database"}, "values": {"mean_charges_e": {"Pd": -0.09, "Au": -0.21, "Bi": 0.69}, "charges_of_unlike_sites_e": {"Pd1": -0.04, "Pd2": -0.12}, "mean_basin_volumes_Å3": {"Pd": 16.2, "Au": 18.6, "Bi": 19.0}}, "ground_state": {"method": "r²SCAN", "program": "our DFT code", "energy_above_hull_meV_per_atom": 20, "magnetic_order": "none"}, "run_times": {"this_property": ["Our DFT code, r²SCAN single point with Bader charges (6 atoms, 972 k-points): 21 s on 4 vCPUs (AMD EPYC)."]}}